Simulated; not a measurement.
{"material": "amorphous Ga₂₈Sb₁₂Se₆₀", "family": "infrared chalcogenide glasses", "design": {"base": "Se", "second": "Sb", "second_percent": 12, "third": "Ga", "third_percent": 28, "fourth": null, "fourth_percent": 0}, "nominal_atomic_percent": {"Ga": 28.0, "Sb": 12.0, "Se": 60.0}, "method": "One cell of this glass, which learned potentials quenched from the melt and DFT then relaxed. One cell's values scatter about the glass's. The melts were cooled under a load, which was chosen to bring six trial glasses near their measured densities. So fast a quench leaves more disorder than a real glass has, and the composition may really crystallise or unmix. VASP then calculated the cells in r²SCAN+rVV10 at one k-point, without spin. A cell counts as relaxed if no force is over 0.15 eV/Å. A learned potential proposes how the ions follow a strain or a field, and directions in which it slides are pinned. That can leave one cell's modulus a fifth too high. The moduli are Voigt's averages, an upper bound. Neighbours are counted within 0.4 Å of the sum of their covalent radii but not across four-membered rings, and their means are over the atoms. The mean bond length averages each kind of bond's median. The formation energy is from the elements' crystals and molecules, whose runs had their own cutoff and k-meshes, with no correction. The electrons' responses are plain r²SCAN's. The spectrum is of independent electrons on a finer mesh, with the empty bands raised by HSE06's shift. Tauc's line is fitted where α is 100,000 to 400,000 per cm. The index is at 1550 nm, from that spectrum alone. The index leaves out the defects' absorption, below the Tauc gap or under 0.25 eV in r²SCAN. A nearly gapless cell's index can be a fifth from the others'.", "check_against_measurements": {"summary": "Against measurements on chalcogenide films and glasses, this method's mean error, and its root-mean-square error in a change, were: density 3% low and 4% (32 cases, and 1 with no value); Young's modulus 14% low and 20% (32 cases); index 7% high and 11% (18 cases); dielectric constant κ 4% high and 24% (8 cases, and 2 with no value); Tauc gap 22% low and 29% (27 cases). Over amorphous materials of all sorts, they were 1% high and 2% for 50 bond lengths, and 1% high and 13% for 53 coordination numbers. Between like materials the Tauc gap did no better than predicting no change. There were too few cases to judge dielectric constant κ. No formation energy or thermal conductivity was compared.", "properties": {"density": {"bar": "met", "least_change_taken_as_resolved": "10%"}, "Young's modulus": {"bar": "missed, with an error in a change of 20%, against a bar of 13% and 44% for predicting no change", "least_change_taken_as_resolved": "22%"}, "refractive index": {"bar": "missed, with an error in a change of 11%, against a bar of 3.5% and 22% for predicting no change", "least_change_taken_as_resolved": "13%"}, "mean bond length": {"bar": "missed, with an error in a change of 2.7% among films, against a bar of 2% and 22% for predicting no change", "least_change_taken_as_resolved": "4%"}, "mean coordination number": {"bar": "missed, with an error in a change of 13% (15% among films), against a bar of 10% and 69% for predicting no change", "least_change_taken_as_resolved": "17%"}}, "failed": {"Tauc gap, between like materials": "an error in a change of 29%, against a bar of 9% and 24% for predicting no change"}}, "atoms_in_the_cell": {"Ga": 28, "Sb": 12, "Se": 60}, "density_g_per_cm3": 4.907, "youngs_modulus_gpa": 28.019, "mean_coordination": 3.02, "mean_bond_length_angstrom": 2.494, "formation_energy_ev_per_atom": -0.478, "static_dielectric_constant": 15.148, "refractive_index": 2.782, "tauc_gap_ev": 1.521, "bulk_modulus_gpa": 21.832, "shear_modulus_gpa": 10.893, "electronic_dielectric_constant": 7.519, "hse06_gap_between_levels_at_gamma_ev": 1.702, "failures": [], "structure_from_the_learned_potential": {"cubic_cell_side_angstrom": 13.963, "positions_angstrom": {"Ga": [[2.554, 11.594, 3.442], [5.286, 6.941, 8.061], [2.067, 7.107, 10.046], [13.963, 2.864, 1.407], [3.745, 4.173, 10.336], [6.237, 3.203, 3.884], [7.913, 13.422, 7.535], [11.154, 11.067, 11.724], [0.029, 5.715, 2.232], [11.62, 8.527, 3.013], [0.457, 13.756, 7.211], [6.587, 10.236, 13.956], [7.377, 2.484, 10.253], [4.241, 13.264, 6.91], [12.985, 6.001, 8.477], [5.389, 6.678, 4.248], [13.398, 9.957, 8.755], [2.179, 5.016, 13.306], [13.465, 13.25, 10.096], [10.013, 8.517, 13.403], [6.184, 13.648, 4.278], [5.075, 7.327, 11.735], [1.658, 8.465, 3.951], [7.685, 0.572, 1.728], [12.869, 11.154, 5.363], [6.551, 13.378, 12.056], [9.356, 1.899, 13.22], [12.453, 0.176, 13.61]], "Sb": [[13.653, 10.732, 1.014], [3.658, 12.493, 0.036], [11.604, 3.758, 6.644], [8.197, 8.223, 5.37], [1.18, 10.866, 12.389], [10.639, 1.167, 9.197], [9.684, 5.654, 9.607], [7.835, 7.297, 1.528], [3.1, 4.389, 2.955], [10.144, 1.712, 3.793], [6.105, 10.17, 8.74], [3.22, 0.875, 10.086]], "Se": [[1.326, 10.462, 5.322], [3.405, 8.83, 10.931], [11.512, 1.884, 12.262], [2.188, 13.465, 1.989], [3.024, 6.571, 4.788], [2.546, 0.989, 7.196], [5.527, 8.075, 0.044], [12.532, 4.663, 0.739], [2.138, 2.796, 0.298], [0.743, 6.002, 11.679], [4.53, 8.958, 7.085], [9.58, 9.398, 11.267], [11.219, 12.515, 9.817], [4.515, 12.205, 9.0], [10.788, 6.302, 7.234], [5.147, 2.526, 9.245], [9.389, 6.263, 13.629], [8.585, 3.543, 8.48], [11.717, 10.056, 7.138], [8.422, 13.596, 13.577], [8.353, 13.049, 3.498], [8.757, 9.886, 1.049], [2.478, 9.635, 2.02], [7.945, 11.107, 7.134], [12.027, 4.95, 10.412], [13.355, 1.354, 8.858], [12.315, 8.423, 0.6], [4.507, 5.031, 12.435], [0.077, 4.455, 7.001], [6.771, 6.013, 6.184], [13.464, 7.278, 4.046], [0.989, 11.866, 8.765], [9.016, 2.672, 1.58], [4.562, 11.924, 4.901], [9.793, 6.958, 3.61], [5.984, 11.11, 11.848], [2.096, 6.502, 1.233], [5.607, 11.813, 1.532], [8.287, 3.034, 5.058], [7.686, 3.36, 12.386], [13.304, 13.514, 5.203], [7.87, 0.098, 10.024], [0.585, 7.873, 8.243], [6.172, 0.755, 6.483], [6.689, 6.969, 9.996], [0.523, 13.502, 12.264], [10.1, 0.181, 6.858], [11.597, 3.922, 4.103], [4.661, 0.733, 12.788], [12.878, 0.783, 1.869], [11.385, 11.98, 13.935], [1.753, 2.916, 10.621], [0.671, 3.736, 3.665], [3.275, 5.602, 8.475], [5.515, 1.267, 2.508], [6.287, 8.852, 3.727], [11.376, 10.802, 3.526], [4.298, 3.401, 5.224], [6.028, 5.179, 2.416], [13.108, 9.66, 11.21]]}}, "structure_relaxed_by_dft": {"cubic_cell_side_angstrom": 14.024, "positions_angstrom": {"Ga": [[2.607, 11.645, 3.429], [5.336, 7.043, 8.245], [2.065, 7.111, 10.209], [13.854, 2.869, 1.26], [3.782, 4.169, 10.436], [6.303, 3.288, 3.979], [7.985, 13.521, 7.518], [11.228, 11.042, 11.737], [0.018, 5.774, 2.166], [11.654, 8.558, 3.005], [0.454, 13.774, 7.236], [6.577, 10.263, 0.007], [7.41, 2.453, 10.261], [4.299, 13.35, 6.919], [13.087, 6.06, 8.533], [5.39, 6.873, 4.439], [13.503, 9.982, 8.777], [2.164, 4.975, 13.415], [13.524, 13.274, 10.126], [10.088, 8.493, 13.44], [6.204, 13.799, 4.317], [5.049, 7.349, 11.878], [1.628, 8.564, 3.918], [7.658, 0.676, 1.656], [12.902, 11.183, 5.371], [6.574, 13.36, 12.066], [9.387, 1.874, 13.225], [12.474, 0.126, 13.593]], "Sb": [[13.674, 10.804, 0.983], [3.671, 12.533, 0.036], [11.77, 3.796, 6.658], [8.381, 8.24, 5.363], [1.204, 10.882, 12.437], [10.677, 1.12, 9.288], [9.702, 5.735, 9.5], [7.821, 7.229, 1.456], [3.151, 4.537, 3.413], [10.156, 1.565, 3.728], [6.241, 10.308, 8.677], [3.202, 0.863, 10.116]], "Se": [[1.321, 10.555, 5.291], [3.364, 8.861, 11.113], [11.545, 1.858, 12.255], [2.169, 13.495, 1.967], [3.005, 6.75, 4.992], [2.544, 0.959, 7.221], [5.484, 8.12, 0.125], [12.529, 4.779, 0.664], [2.002, 2.763, 0.311], [0.719, 5.982, 11.803], [4.547, 9.019, 7.208], [9.635, 9.387, 11.316], [11.276, 12.506, 9.841], [4.602, 12.292, 9.014], [10.934, 6.317, 7.162], [5.153, 2.511, 9.305], [9.365, 6.263, 13.605], [8.698, 3.501, 8.51], [11.824, 10.005, 7.151], [8.424, 13.646, 13.639], [8.423, 13.275, 3.483], [8.73, 9.725, 1.104], [2.597, 9.661, 2.041], [7.909, 11.247, 6.911], [12.012, 5.081, 10.443], [13.396, 1.317, 8.891], [12.379, 8.46, 0.596], [4.506, 5.033, 12.558], [0.153, 4.491, 7.071], [6.858, 6.117, 6.247], [13.532, 7.321, 4.016], [1.013, 11.89, 8.801], [9.104, 2.691, 1.524], [4.62, 12.029, 4.889], [9.869, 6.943, 3.539], [6.183, 11.055, 11.855], [2.163, 6.428, 1.344], [5.65, 11.883, 1.528], [8.512, 3.232, 4.919], [7.678, 3.309, 12.415], [13.36, 13.545, 5.217], [7.919, 0.06, 10.032], [0.659, 7.896, 8.331], [6.225, 0.836, 6.508], [6.727, 7.053, 10.183], [0.514, 13.54, 12.307], [10.179, 0.204, 6.886], [11.852, 3.994, 4.006], [4.688, 0.672, 12.794], [12.833, 0.773, 1.796], [11.423, 11.978, 13.96], [1.785, 2.917, 10.658], [0.208, 3.634, 3.686], [3.343, 5.661, 8.609], [5.53, 1.385, 2.568], [6.421, 8.922, 3.783], [11.337, 10.813, 3.581], [4.484, 3.508, 5.511], [5.61, 5.217, 2.538], [13.2, 9.656, 11.238]]}}, "run_times": ["melt and quench on a learned NEP in LAMMPS, and an anneal on PET-MAD-S 1.6, 6 runs (100 atoms): 1,155 to 1,335 s each on 4 vCPUs (AMD EPYC).", "r²SCAN+rVV10 relaxation in VASP, 6 runs (100 atoms): 432 to 962 s each on 16 vCPUs (AMD EPYC, Intel Xeon).", "r²SCAN response to a field in VASP, with no result, 2 runs: 63 to 110 s each on 16 vCPUs (AMD EPYC, Intel Xeon).", "r²SCAN+rVV10 elastic constants in VASP, 6 runs (100 atoms): 596 to 1,116 s each on 16 vCPUs (AMD EPYC, Intel Xeon).", "HSE06 levels in VASP, 4 runs (100 atoms): 125 to 223 s each on 16 vCPUs (AMD EPYC, Intel Xeon).", "r²SCAN optical spectrum in VASP, 4 runs (100 atoms): 480 to 650 s each on 16 vCPUs (AMD EPYC, Intel Xeon).", "r²SCAN response to a field in VASP, 2 runs (100 atoms): 926 to 1,250 s each on 16 vCPUs (AMD EPYC, Intel Xeon).", "r²SCAN+rVV10 force constants in VASP, 2 runs (100 atoms): 603 to 1,141 s each on 16 vCPUs (AMD EPYC, Intel Xeon)."]}